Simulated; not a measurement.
{"formula": "BaAuSb", "space_group": "P6_3/mmc", "property": "surface energy and work function", "of": {"face": "(1 0 -1 0)", "termination": "Au (out of AuSb), with Sb (out of AuSb) at 1.38 Å and 2 Ba at 2.76 Å beneath it as cut"}, "method": {"name": "r²SCAN+rVV10 on a slab", "program": "dft", "known_error": "In our r²SCAN tests, work functions were 0.2 eV too low on average and up to 0.7 (37 faces of 16 crystals), and five elements' mean surface energies within 21% of measurement; compounds' are untested."}, "notes": ["Those differ slightly, which adds to the error of any difference between the runs, and can by itself fail a check.", "The surface stress is rough: in our test on one face of a metal, it went from 0.8 to 1.9 N/m with the mesh and the thickness.", "The cut isn't flat, but goes round some atoms.", "The cut breaks 18.0 Ba–Au (3.61 Å), 9.0 Ba–Sb (3.61 Å) and 4.5 Au–Sb (2.76 Å) bonds per nm², for the two new faces together.", "The slab is bare and stoichiometric. A learned potential (PET-OMat) chose its cut and starting positions, from which r²SCAN+rVV10 relaxed it. A reconstruction may have been missed, and no other thickness was tried.", "The values leave out spin–orbit coupling."], "caution": "Some of these results are doubtful; see the notes after them.", "values": {"surface_energy_J_per_m2": 0.83, "work_function_eV": null, "tensile_surface_stress_averaged_over_directions_N_per_m": -0.7, "outer_atoms_move_out_from_slab_middle_A": {"Au": -0.49}}, "structure": {"cell": {"a": 4.779, "c": 9.3}, "sites": [["Ba", "2a", 0, 0, 0], ["Au", "2c", "1/3", "2/3", 0.25], ["Sb", "2d", "1/3", "2/3", 0.75]], "relaxed_in": "r²SCAN+rVV10", "starting_structure": "a measured one from the Crystallography Open Database", "slab": {"atoms": 24, "thickness_A": 16.6, "surface_cell": {"a": 4.78, "b": 9.3, "gamma": 90.0}}}, "ground_state": {"method": "r²SCAN+rVV10", "program": "dft", "energy_above_hull_meV_per_atom": 0, "magnetic_order": "none"}, "notes_on_the_results": {"notes": ["The crystal has next to no gap, but the slab has one of 0.32 eV, and its Fermi level is taken at the middle of that. So its levels are unreliable, and aren't given as values.", "Another cut of this face gives 1.02 J/m².", "The remaining notes are on the crystal's structure and ground state.", "Learned potentials relaxed some other structures of this formula and put them higher, and DFT didn't calculate them, so one may still be lower."]}, "run_times": {"this_property": ["The learned potential PET-OMat, first guess at the structure, which DFT may not use (6 atoms): 8 s on 4 vCPUs (Intel Xeon).", "The learned potential PET-OMat, screening and relaxations of candidate slabs, 4 runs (at most 112 atoms): from 20 s (1 face) to 2.9 min (13 faces) on 16 vCPUs (AMD EPYC), summing to 4.3 min.", "r²SCAN+rVV10 relaxation in a fixed cell, 4 runs (cell with vacuum): from 40 s (24 atoms, 40 k-points, 4 steps) to 3.6 min (24 atoms, 32 k-points, 7 steps) on 16 vCPUs (AMD EPYC), summing to 6.1 min.", "r²SCAN+rVV10 single point, 4 runs: from 23 s (12 atoms, 588 k-points) to 82 s (24 atoms, 72 k-points, cell with vacuum) on 16 vCPUs (AMD EPYC), summing to 3.3 min.", "r²SCAN+rVV10 single point, 2 runs (6 atoms): 71 s (1,152 k-points) and 3.1 min (1,260 k-points) on 4 vCPUs (AMD EPYC).", "r²SCAN+rVV10 single point (24 atoms, 84 k-points, cell with vacuum): 1.9 min on 16 vCPUs (AMD EPYC).", "r²SCAN+rVV10 single point with band energies (24 atoms, 72 k-points, bands at 18 k-points, cell with vacuum): 74 s on 16 vCPUs (AMD EPYC).", "Together these used 4.8 vCPU-hours.", "These runs were for 4 cuts of its faces together."]}}